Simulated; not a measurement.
{"fragment": "Al(CH3)3", "formula": "AlC3H9", "covered_by": "Ru*, 24 in the cell, or 22.3 a nm²", "face": "RuAl(100)", "about": "Part of a network of reactions for the thermal atomic layer deposition of RuAl on itself. The slab was cut from the crystal at rev-vdW-DF2's lattice (a = 2.993 Å), and is 8.8 Å thick, with its lowest 57% of atoms held and Al outermost. In rev-vdW-DF2 it had the lowest surface energy of 8 endings of 5 low-index faces that aren't polar, each in its smallest cell, at chemical potentials midway between those of the film's equilibria with its two neighbouring solids. In rev-vdW-DF2's tests of this slab with Cl, CO and an adatom, a finer k-mesh than the energies' moved an energy of adsorption by up to 0.02 eV (0.9%), a wider cell (where the site was the same) by 0.02 eV (0.9%), and more held layers by 0.02 eV (1.2%), where the percentages are of those energies' mean size.", "method": "Plane-wave PAW DFT in our DFT code. rev-vdW-DF2 made the structures and vibrations, from starts that learned potentials proposed, and r²SCAN+rVV10, optB88-vdW and RPBE are single points on those structures. optB88-vdW is close kin to rev-vdW-DF2, so their agreement shows little. RPBE has no dispersion, so it binds large fragments too weakly, to the slab and to each other. A star marks what is adsorbed. Energies are electronic, with no zero-point energy unless they say so. PET-MAD ran with D3 dispersion. The slab is Al48Ru36, with its lowest 48 atoms held, in a cell of 1.07 nm² by 27.5 Å, with a dipole correction. Its k-mesh is 2×2 shifted for structures and 3×3 for energies, which are extrapolated from a Gaussian smearing of 0.2 eV. Each energy had a search for lower electronic states. rev-vdW-DF2's also tested for a magnet, and the other methods have spin only where it found one. In a bond or a structure the slab's atoms are marked (s) and the layer's (l), and z is from the slab's highest atom under the layer alone. Atoms count as bonded within 1.22 times the sum of their covalent radii plus 0.1 Å, and hollows of different stacking aren't told apart. Wavenumbers are with the slab held still, so by the reduced mass the stretch of a bond to one of its atoms is too low, by up to about half where that atom is much the lighter. The layer is held still too, so the stretch of a heavy atom's bond to one of its light atoms can be several times too low. The layer serves as the surface. Its atoms stay near their places in the lowest arrangement found in which all touch the slab, and none of the slab's moves by over about 1.8 Å. Each energy is taken against that layer alone. Whatever the equation names is added to the whole layer. Whether such a layer would form, or last at a process's temperature, isn't tested here.", "the_layer_alone_in_rev-vdW-DF2": {"copies_by_their_bonds": {"Ru to 4 Al and 1 Ru": 12, "Ru to 1 Al": 12}, "contacts_of_bonding_length_between_copies": {"Ru–Ru": 96}}, "known_errors": ["Against 9 binding energies of H, O and small molecules on Ru, Rh and Ir, derived from measurements, the mean absolute error was 0.33 eV (29% of the mean size) in rev-vdW-DF2, 0.49 (43%) in r²SCAN+rVV10, 0.33 (29%) in optB88-vdW and 0.29 (25%) in RPBE. In rev-vdW-DF2, all of them were too strong. RPBE's error is mostly that of NH₃ and two alkanes, which it binds too weakly or not at all. In rev-vdW-DF2, 7 differences between them of over 0.2 eV (0.61 on average) were 25% off, and 100% had the right sign. So rev-vdW-DF2 missed our pass mark (0.2 eV and 25%, with differences under 50% off and 85% right in sign). Trends between faces are barely tested. No measured case had a halogen, a precursor or a large ligand, or was on Mo or a compound.", "In all 26 whole reactions that were checked against tabulated enthalpies (of metal halides, carbonyls and RuO₄), all four methods put the way from the gaseous precursor to the film too far uphill, by a mean 1.6 to 1.9 eV a molecule (47% to 57% of the mean size). Their spread doesn't show this error, and how it's shared among the steps is unknown.", "That check is of clean faces. Among spectators only two values were checked, water's binding among O on Ru and CO's barrier to burning among O on Rh (with 0.44 of a layer, against the measured 0.5), and the mean absolute error was 0.18 eV (20% of the mean size) in rev-vdW-DF2, 0.33 (37%) in r²SCAN+rVV10, 0.18 (21%) in optB88-vdW and 0.27 (30%) in RPBE. These are too few for a pass.", "A lower arrangement may exist. A fragment that is no step's reactant has seldom had such a start.", "Of 161 random states and tops on covered faces, a search twice as long from another seed found one lower by over 0.1 eV for 29 (18%), by 1.12 eV at most, and only a higher one for 25. It found one for 1 of the 2 that had none.", "In 14 random cases with no spin in the narrower cells, VASP's r²SCAN+rVV10 gave the saddles' heights over their two ends within 0.008 eV of this program's on average (1.0% of their mean size), and 0.04 eV at worst."], "search": "The learned potential PET-MAD relaxed 112 starts, and then 64 changes to the lowest. The starts brought the free molecule down onto the layer, and as that could bond its centre to the surface, 48 more were docked. Another learned potential relaxed the lowest again, with more starts. DFT relaxed 4 of the proposed structures.", "reaction": "Al(CH3)3(g) → Al(CH3)3*", "its_energy_eV": {"covered": {"rev-vdW-DF2": -3.68, "r²SCAN+rVV10": -3.9, "optB88-vdW": -3.47, "RPBE": -2.07, "range": "1.83 eV, 56% of their mean size (0.43 eV without RPBE)", "signs": "agree"}, "clean": {"rev-vdW-DF2": -1.49, "r²SCAN+rVV10": -1.71, "optB88-vdW": -1.47, "RPBE": -0.55}}, "rise_from_the_clean_face_eV": {"rev-vdW-DF2": -2.19, "r²SCAN+rVV10": -2.19, "optB88-vdW": -2.0, "RPBE": -1.52, "range": "0.67 eV, 34% of their mean size (0.19 eV without RPBE)", "signs": "agree"}, "in_rev-vdW-DF2": {"bonded": "Al to 5 Ru; C to 1 Ru (×3)", "bonded_on_the_clean_face": "Al to 4 Al and 1 Ru; C to 1 Al (×2)", "bonds_to_the_slab_Å": {"Al1–Ru(l)": [2.48, 2.48, 2.52, 2.55, 2.89], "C2–Ru(l)": [2.18], "C6–Ru(l)": [2.18], "C10–Ru(l)": [2.15]}, "own_bonds_Å": {"Al1–C2": 2.32, "Al1–C6": 2.32, "Al1–C10": 2.43}, "bader_charge_e": 0.7, "bader_charges_e": {"Al1": 1.94, "C2": -0.41, "C6": -0.41, "C10": -0.36}, "work_function_eV": {"the_layer_alone": 5.1, "with_it": 4.26}, "moment_of_the_cell_μB": {"the_layer_alone": 11.41, "with_it": 0.22}, "wavenumbers_cm-1": "105 114 119 130 162 187 199 215 275 279 288 322 417 422 431 603 616 633 645 648 670 1188 1192 1208 1331 1343 1361 1383 1389 1415 2728 2735 2797 2937 2946 2947 3001 3020 3021", "sum_of_the_atoms_moments_without_their_signs_μB": {"about": "Some moments are opposed, so a change in the cell's moment may be one of their order.", "the_layer_alone": 11.9, "with_it": 7.4}, "structure_Å": "Al1 0.00 0.00 4.48; C2 -0.56 2.07 5.38; H3 0.24 2.74 5.71; H4 -1.55 2.52 5.54; H5 -0.57 1.23 6.13; C6 0.28 -2.12 5.38; H7 -0.05 -1.35 6.13; H8 1.28 -2.44 5.71; H9 -0.47 -2.92 5.54; C10 2.23 0.45 5.34; H11 1.41 0.29 6.09; H12 2.97 -0.32 5.59; H13 2.62 1.45 5.58; Ru(l) -0.46 2.07 3.20; Ru(l) 0.39 -2.09 3.20; Ru(l) 2.12 0.42 3.19; Ru(l) 0.04 0.01 1.59; Ru(l) -2.06 -0.41 3.04"}, "doubts": ["Some of these results are doubtful; see the notes after them."], "notes_on_the_results": {"doubts": ["Al(CH3)3* had the program's warning on its electronic state: changed order.", "In rev-vdW-DF2 1 of 4 starts of Al(CH3)3* didn't stay as they were. The lowest of those became Al(CH3)2* + CH3*, 0.21 eV below the given state, which may be short-lived.", "On PET-MAD 51 of 112 starts of Al(CH3)3* broke up, so it may split as it lands. Its state is only the lowest that stayed whole.", "The layer itself may not last. In rev-vdW-DF2 a structure of it in which a copy rose out of contact with the slab lay 0.42 eV lower, and was set aside.", "The layer alone has a moment in r²SCAN+rVV10 that differs from rev-vdW-DF2's by over 2 μB, so that energy may include the slab's own magnetism."]}, "run_times": ["a search for a fragment's layers with the learned potential PET-MAD (109 atoms): 1,472 s on 16 vCPUs (AMD EPYC).", "anneals by molecular dynamics, and relaxations with a learned potential, and not DFT (108 atoms): 94 s on one shared H100.", "relaxations with a learned potential, and not DFT, 2 runs (108 to 121 atoms): 1 to 40 s each on one shared H100.", "rev-vdW-DF2 relaxation of a slab in our DFT code, 7 runs (108 to 121 atoms): 149 to 1,207 s each on 16 vCPUs (AMD EPYC, Intel Xeon).", "rev-vdW-DF2 single point on a slab in our DFT code, with a search for lower electronic states, 3 runs (108 to 121 atoms): 185 to 1,020 s each on 32 vCPUs (AMD EPYC, Intel Xeon).", "a search for a fragment's poses with the learned potential PET-MAD (121 atoms): 1,411 s on 16 vCPUs (AMD EPYC).", "r²SCAN+rVV10 single point on a slab in our DFT code, with a search for lower electronic states, 2 runs (108 to 121 atoms): 234 to 784 s each on 32 vCPUs (AMD EPYC, Intel Xeon).", "optB88-vdW single point on a slab in our DFT code, with a search for lower electronic states, 2 runs (108 to 121 atoms): 193 to 257 s each on 32 vCPUs (AMD EPYC, Intel Xeon).", "RPBE single point on a slab in our DFT code, with a search for lower electronic states, 2 runs (108 to 121 atoms): 155 to 240 s each on 32 vCPUs (AMD EPYC, Intel Xeon).", "rev-vdW-DF2 single point on a slab in our DFT code, with a search for lower electronic states (108 atoms): 405 s on 16 vCPUs (Intel Xeon).", "rev-vdW-DF2 force constants of an adsorbate by finite differences in our DFT code, 3 runs (121 atoms): 657 to 1,258 s each on 16 vCPUs (AMD EPYC, Intel Xeon)."]}